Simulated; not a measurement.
{"fragment": "CH3C(CH3)NCCHN", "formula": "C5H7N2", "face": "CoSi(100)", "about": "Part of a network of reactions for the thermal atomic layer deposition of CoSi on itself. The slab was cut from the crystal at rev-vdW-DF2's lattice (a = 4.419 Å), and is 7.5 Å thick, with its lowest 50% of atoms held and Co and Si outermost. In rev-vdW-DF2 it had the lowest surface energy, by only 1 to 3%, of 29 endings of 6 low-index faces that aren't polar, each in its smallest cell, at chemical potentials midway between those of the film's equilibria with its two neighbouring solids. In rev-vdW-DF2's tests of this slab with Cl, CO and an adatom, a finer k-mesh than the energies' moved an energy of adsorption by up to 0.008 eV (0.5%), a wider cell (where the site was the same) by 0.005 eV (0.3%), and more held layers by 0.01 eV (0.7%), where the percentages are of those energies' mean size. The clean slab has no moment in rev-vdW-DF2, but r²SCAN+rVV10 has a magnetic state that is 20 meV an atom lower, which isn't used.", "method": "Plane-wave PAW DFT. rev-vdW-DF2 made the structures and vibrations, from starts that learned potentials proposed, and r²SCAN+rVV10, optB88-vdW and RPBE are single points on those structures. optB88-vdW is close kin to rev-vdW-DF2, so their agreement shows little, and RPBE has no dispersion, so it binds large fragments too weakly. A star marks what is adsorbed. Each fragment is alone in its cell on a clean face, where a film that grows is crowded and rough. Energies are electronic, with no zero-point energy unless they say so. The slab is Co48Si48, with its lowest 48 atoms held, in a cell of 1.17 nm² by 25 Å, with a dipole correction. Its k-mesh is 2×2 shifted for structures and 3×3 for energies, which are extrapolated from a Gaussian smearing of 0.2 eV. Each energy had a search for lower electronic states. rev-vdW-DF2's also tested for a magnet, and the other methods have spin only where it found one. Free molecules and solids were relaxed in rev-vdW-DF2 too, in cells and meshes of their own, and each method has one cutoff for them and the slab. Atoms count as bonded within 1.22 times the sum of their covalent radii plus 0.1 Å, and hollows of different stacking aren't told apart. Wavenumbers are with the slab held still, so by the reduced mass the stretch of a bond to one of its atoms is too low, by up to about half where that atom is much the lighter.", "search": "The learned potential PET-MAD relaxed 112 starts, which were made by docking it at random sites. It then tried 96 changes to the lowest. Another learned potential relaxed 144 more starts. DFT relaxed 4 of the proposed structures.", "known_errors": ["Against 9 binding energies of H, O and small molecules on Ru, Rh and Ir, derived from measurements, the mean absolute error was 0.33 eV (29% of the mean size) in rev-vdW-DF2, 0.49 (43%) in r²SCAN+rVV10, 0.33 (29%) in optB88-vdW and 0.29 (25%) in RPBE. In rev-vdW-DF2, all of them were too strong. RPBE's error is mostly that of NH₃ and two alkanes, which it binds too weakly or not at all. In rev-vdW-DF2, 7 differences between them of over 0.2 eV (0.61 on average) were 25% off, and 100% had the right sign. So rev-vdW-DF2 missed our pass mark (0.2 eV and 25%, with differences under 50% off and 85% right in sign). Trends between faces are barely tested. No measured case had a halogen, a precursor or a large ligand, or was on Mo or a compound.", "A random 75 early fragments were searched again, about three times as hard and from another seed. In rev-vdW-DF2 that found a state over 0.1 eV lower (3% of a mean formation energy) in 6 of them, by at most 0.8 eV. The larger ones among them had had about 50 to 65 starts on PET-MAD, where later ones have 112."], "first_starts_that_became_something_else_on_PET-MAD": {"CH3C(CH3)NC* + HCN*": 1, "CH3C(CH3)NCCN* + H*": 1, "cyclo[C(CH3)2NCCHN]*": 1}, "formation_energy_eV": {"reaction": "5 CH4(g) + 2 NH3(g) → CH3C(CH3)NCCHN* + 9.5 H2(g)", "rev-vdW-DF2": 5.29, "r²SCAN+rVV10": 5.85, "optB88-vdW": 5.31, "RPBE": 7.77, "range": "2.48 eV, 41% of their mean size (0.56 eV without RPBE)", "signs": "agree"}, "in_rev-vdW-DF2": {"bonded": "C to 1 Co (×2); N to 1 Co and 1 Si (×2); C to 2 Co and 1 Si", "bonds_to_the_slab_Å": {"C5–Co(s)": [2.06], "N10–Si(s)": [1.86], "N10–Co(s)": [2.03], "C11–Co(s)": [1.99, 2.17], "C11–Si(s)": [2.3], "C12–Co(s)": [2.09], "N14–Si(s)": [1.78], "N14–Co(s)": [2.05]}, "own_bonds_Å": {"C1–C5": 1.51, "C5–C6": 1.51, "C5–N10": 1.41, "N10–C11": 1.47, "C11–C12": 1.44, "C12–N14": 1.36}, "bader_charge_e": -2.02, "bader_charges_e": {"C1": 0.02, "C5": 0.28, "C6": 0.03, "N10": -1.33, "C11": -0.13, "C12": 0.39, "N14": -1.42}, "work_function_eV": {"clean": 4.79, "with_it": 4.25}, "d_band_centre_of_the_bonded_atoms_when_clean_eV": -1.15, "largest_move_of_a_slab_atom_Å": 0.27, "wavenumbers_cm-1": "92 136 171 220 238 251 282 298 342 368 397 415 434 493 505 571 715 774 843 892 928 967 1017 1052 1152 1203 1227 1261 1307 1350 1364 1413 1422 1438 1446 2893 2902 2980 2987 3018 3029 3030", "poses_and_their_eV_above_it_on_the_structures_mesh": [["C to 1 Co (×2); N to 1 Co and 1 Si (×2); C to 2 Co and 1 Si", 0.0], ["C to 1 Co (×4); H to 1 Co; N to 1 Si; N to 1 Co and 1 Si", 0.25], ["N to 1 Co (×2); C to 1 Co and 1 Si", 0.28], ["N to 1 Co; C to 1 Co and 1 Si; C to 1 Co; N to 1 Co and 1 Si", 0.45]], "structure_Å": "C1 0.00 0.00 2.82; H2 -0.08 1.07 3.06; H3 -0.90 -0.30 2.27; H4 0.02 -0.55 3.79; C5 1.28 -0.24 2.06; C6 2.53 0.16 2.80; H7 3.45 -0.11 2.25; H8 2.54 1.25 2.98; H9 2.56 -0.34 3.79; N10 1.39 -1.40 1.27; C11 0.44 -2.46 0.90; C12 -0.49 -3.04 1.83; H13 -0.68 -2.60 2.81; N14 -1.20 -4.13 1.44; Co(s) 1.44 0.23 0.06; Si(s) 2.69 -1.88 0.02; Co(s) 1.00 -3.36 -0.78; Si(s) -0.15 -1.11 -0.88; Co(s) -1.57 -2.65 0.08; Si(s) -0.55 -5.03 0.05"}, "run_times": ["a search for a fragment's poses with the learned potential PET-MAD (110 atoms): 726 s on 16 vCPUs (AMD EPYC).", "relaxations with a learned potential, and not DFT (110 atoms): 25 s on one shared H100.", "rev-vdW-DF2 relaxation of a slab, 5 runs (96 to 110 atoms): 26 to 332 s each on 16 vCPUs (AMD EPYC, Intel Xeon).", "rev-vdW-DF2 single point on a slab, with a search for lower electronic states, 3 runs (96 to 110 atoms): 18 to 442 s each on 16 vCPUs (AMD EPYC).", "r²SCAN+rVV10 single point on a slab, with a search for lower electronic states, 2 runs (96 to 110 atoms): 127 to 173 s each on 16 vCPUs (AMD EPYC).", "optB88-vdW single point on a slab, with a search for lower electronic states, 2 runs (96 to 110 atoms): 42 to 48 s each on 16 vCPUs (AMD EPYC).", "RPBE single point on a slab, with a search for lower electronic states, 2 runs (96 to 110 atoms): 36 to 96 s each on 16 vCPUs (AMD EPYC, Intel Xeon).", "rev-vdW-DF2 force constants of an adsorbate by finite differences in the DFT code, 3 runs (110 atoms): 462 to 1,803 s each on 16 vCPUs (AMD EPYC, Intel Xeon)."]}